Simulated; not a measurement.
{"material": "VB₂ on CdS(0001)", "family": "metallic compounds on III–V and II–VI semiconductors", "design": {"semiconductor": "CdS", "face": "(0001)", "contact": "VB2"}, "name": "VB₂ on CdS(0001)", "semiconductor": "CdS", "semiconductor_face": "(0001)", "contact": "VB2", "contact_structure": "relaxed from COD 2107290", "contact_space_group": "P6/mmm", "spin": "none, so any magnetic order is left out", "terminating_element": null, "segregated_element": null, "method": "Periodic cells of alternating semiconductor and contact, each with two interfaces and its own orientation of the contact, which takes the strain. The learned potential PET-MAD chose each cell's endings and arrangement. Our DFT code then relaxed all but the semiconductor's middle in r²SCAN (PAW, 480 eV). A barrier joins r²SCAN's Fermi level to the bulk's HSE06 band edges through the electrostatic potential in that middle, with spin–orbit coupling in the valence edge. It is the named face's, and the interface energy is the mean of that face's and the opposite one's. The interface energy is against the bulk semiconductor and the strained contact, whose strain energy is the learned potential's, at the chemical potentials given, which are in the middle of any range that is left free, and against the pure element for any added atoms. That with no reservoir has each cell at the potentials that favour it least, of those that the two crystals allow. A relaxation has settled once its forces are under 0.12 eV/Å and the next step promises under 0.03 eV, or once they are under 0.35 eV/Å and two steps have gained under 0.03 eV.", "check_against_measurements": {"summary": "This method failed its comparison with measurements on such contacts. Against 47 published barriers of cleanly laid contacts on III–V crystals, nearly all pure metals and two on an antimony-covered face, it was 0.30 eV off (root mean square), and 0.19 eV too low on average. The difference between two contacts on one crystal was 0.22 eV off, which is worse than the 0.17 eV of predicting none, though the difference between two semiconductors under one metal did beat that. These compounds, the ordered alloys and interface energies are unchecked. So these values are this method's, and aren't known to be a real contact's.", "properties": {}}, "notes": ["with one cell, the barrier is that of the arrangement found, and another search could give a different one", "on this polar face the barrier is rough, as the potential's slope in the semiconductor's middle is followed in a straight line to the face", "every interface is clean and at 0 K; the search lets the outer 3 to 4 Å of each crystal mix, which for a reactive metal can take up most or all of the contact, as that may be only 11 Å thick", "the search is short and can miss the lowest arrangement, and the barriers have no image lowering or band bending", "the k-mesh is shifted to leave out the zone's centre, so states at a band's very edge aren't sampled; a negative barrier means that the Fermi level lies in the band, and its size is rough", "VASP supplied the band edges' small steps from the k-mesh to the true extrema, and the spin–orbit shift", "the search could add or remove outer atoms, so the element that meets the contact needn't be the one that usually ends this face", "the comparison with measurements above has no II–VI crystal; in a separate one, electron barriers on ZnS, ZnTe and CdTe were nearly 0.4 eV too low"], "caution": "Some of these results are doubtful; see the notes after them.", "electron_barrier_eV": -0.09, "hole_barrier_eV": 2.25, "hse06_band_gap_eV": 2.16, "interface_energy_J_per_m2": 0.53, "interface_energy_with_no_reservoir_J_per_m2": 2.23, "values_are": "means over the cells", "cells_without_a_result": 0, "barrier_standard_error_eV": 0.14, "barrier_standard_error_is": "from the 0.14 eV by which such a contact's cells usually scatter", "chemical_potentials_against_the_elements_eV": {"Cd": -0.81, "S": -0.81, "V": -1.16, "B": -0.58}, "cells": [{"contact_face": "(0001)", "contact_strains_percent": [2.5, 2.5], "area_angstrom2": 105.4, "formula": "B104Cd48S57V65", "electron_barrier_eV": -0.09, "hole_barrier_eV": 2.25, "interface_energy_J_per_m2": 0.53, "rough_electron_barrier_at_the_opposite_face_eV": 0.36, "k_mesh": [4, 4, 1], "largest_force_eV_per_angstrom": 0.07, "relaxation_settled": true, "thickest_mixed_layer_angstrom": 0.0, "contact_atoms": 169, "contact_atoms_over_3.6_angstrom_from_the_semiconductors": 94, "structure_from_the_learned_potential": {"lattice_angstrom": [[-2.085, 10.835, 0.0], [-8.341, -7.223, 0.0], [-1.559, -0.477, 38.326]], "species": ["V", "V", "V", "V", "V", "V", "V", "V", "V", "V", "V", "V", "V", "B", "B", "B", "B", "B", "B", "B", "B", "B", "B", "B", "B", "B", "B", "B", "B", "B", "B", "B", "B", "B", "B", "B", "B", "B", "B", "V", "V", "V", "V", "V", "V", "V", "V", "V", "V", "V", "V", "V", "S", "S", "S", "S", "S", "S", "S", "Cd", "Cd", "Cd", "Cd", "Cd", "Cd", "S", "S", "S", "S", "S", "S", "S", "Cd", "Cd", "Cd", "Cd", "Cd", "Cd", "Cd", "S", "S", "S", "S", "S", "S", "S", "Cd", "Cd", "Cd", "Cd", "Cd", "Cd", "Cd", "S", "S", "S", "S", "S", "S", "S", "Cd", "Cd", "Cd", "Cd", "Cd", "Cd", "Cd", "S", "S", "S", "S", "S", "S", "S", "Cd", "Cd", "Cd", "Cd", "Cd", "Cd", "Cd", "S", "S", "S", "S", "S", "S", "S", "Cd", "Cd", "Cd", "Cd", "Cd", "Cd", "Cd", "S", "S", "S", "S", "S", "S", "S", "Cd", "Cd", "Cd", "Cd", "Cd", "Cd", "Cd", "S", "S", "S", "S", "S", "S", "S", "S", "V", "V", "V", "V", "V", "V", "V", "V", "V", "V", "V", "V", "V", "B", "B", "B", "B", "B", "B", "B", "B", "B", "B", "B", "B", "B", "B", "B", "B", "B", "B", "B", "B", "B", "B", "B", "B", "B", "B", "V", "V", "V", "V", "V", "V", "V", "V", "V", "V", "V", "V", "V", "B", "B", "B", "B", "B", "B", "B", "B", "B", "B", "B", "B", "B", "B", "B", "B", "B", "B", "B", "B", "B", "B", "B", "B", "B", "B", "V", "V", "V", "V", "V", "V", "V", "V", "V", "V", "V", "V", "V", "B", "B", "B", "B", "B", "B", "B", "B", "B", "B", "B", "B", "B", "B", "B", "B", "B", "B", "B", "B", "B", "B", "B", "B", "B", "B"], "cartesian_positions_angstrom": [[-1.122, 4.524, -16.461], [-5.943, 2.311, -16.462], [-5.45, 7.593, -16.462], [-4.172, 4.81, -16.462], [-7.704, -0.194, -16.458], [-6.413, -2.971, -16.46], [-4.654, -0.464, -16.459], [-7.22, 5.085, -16.456], [-2.887, 2.032, -16.454], [-2.409, 7.312, -16.453], [-8.179, -5.469, -16.444], [-8.984, 2.585, -16.444], [-1.607, -0.745, -16.443], [-9.305, -0.943, -14.967], [-4.965, -3.983, -14.968], [-4.502, 1.295, -14.968], [-6.257, -1.21, -14.956], [-8.824, 4.343, -14.933], [-1.443, 1.015, -14.932], [-2.251, 9.071, -14.932], [-7.857, -1.966, -14.931], [-4.803, -2.217, -14.933], [-6.113, 0.554, -14.93], [-9.152, 0.82, -14.918], [-6.569, -4.731, -14.919], [-3.053, 0.282, -14.917], [-4.342, 3.06, -14.918], [-2.572, 5.538, -14.918], [-5.604, 5.831, -14.918], [-1.278, 2.77, -14.908], [-7.387, 3.322, -14.909], [-3.854, 8.336, -14.908], [-2.088, 10.829, -14.904], [-2.727, 3.784, -14.9], [-4.008, 6.574, -14.901], [-5.783, 4.07, -14.901], [-8.007, -3.722, -14.891], [-7.558, 1.561, -14.89], [-3.208, -1.469, -14.891], [-5.918, 2.274, -13.579], [-1.102, 4.566, -13.579], [-5.496, 7.59, -13.579], [-4.171, 4.81, -13.558], [-2.368, 7.313, -13.544], [-2.906, 1.995, -13.543], [-7.243, 5.121, -13.545], [-6.332, -2.94, -13.539], [-7.719, -0.28, -13.536], [-4.719, -0.409, -13.538], [-9.017, 2.602, -13.495], [-8.177, -5.508, -13.494], [-1.576, -0.724, -13.494], [-4.562, 1.412, -11.931], [-9.375, -1.052, -11.93], [-4.834, -3.985, -11.93], [-6.258, -1.209, -11.927], [-8.732, 4.332, -11.909], [-1.478, 1.102, -11.908], [-2.31, 8.998, -11.907], [-2.724, 3.788, -11.311], [-5.775, 4.07, -11.311], [-4.006, 6.569, -11.312], [-7.766, 1.297, -11.181], [-7.669, -3.764, -11.181], [-3.335, -1.159, -11.18], [-2.089, 10.835, -8.978], [-6.48, -3.618, -8.902], [-4.209, 7.183, -8.906], [-4.058, -0.191, -8.903], [-8.241, 0.195, -8.903], [-2.109, 3.661, -8.901], [-6.206, 3.602, -8.902], [-2.002, 6.117, -8.072], [-6.262, -1.203, -8.071], [-6.392, 6.048, -8.071], [-4.135, 2.277, -8.071], [-8.424, 2.575, -7.993], [-1.904, -1.219, -7.992], [-8.452, -4.967, -7.992], [-8.341, -4.816, -5.5], [-2.085, 6.019, -5.5], [-6.256, -1.204, -5.5], [-8.341, 2.408, -5.5], [-2.085, -1.204, -5.5], [-4.17, 2.408, -5.5], [-6.256, 6.019, -5.5], [-6.256, -3.612, -4.666], [-8.341, 0.0, -4.666], [-4.17, 0.0, -4.666], [-6.256, 3.612, -4.666], [0.0, 0.0, -4.666], [-2.085, 3.612, -4.666], [-4.17, 7.223, -4.666], [-6.256, -3.612, -2.112], [-8.341, 0.0, -2.112], [-4.17, 0.0, -2.112], [-6.256, 3.612, -2.112], [0.0, 0.0, -2.112], [-2.085, 3.612, -2.112], [-4.17, 7.223, -2.112], [-8.341, -4.816, -1.277], [-2.085, 6.019, -1.277], [-6.256, -1.204, -1.277], [-8.341, 2.408, -1.277], [-2.085, -1.204, -1.277], [-4.17, 2.408, -1.277], [-6.256, 6.019, -1.277], [-8.341, -4.816, 1.277], [-2.085, 6.019, 1.277], [-6.256, -1.204, 1.277], [-8.341, 2.408, 1.277], [-2.085, -1.204, 1.277], [-4.17, 2.408, 1.277], [-6.256, 6.019, 1.277], [-6.256, -3.612, 2.112], [-8.341, 0.0, 2.112], [-4.17, 0.0, 2.112], [-6.256, 3.612, 2.112], [0.0, 0.0, 2.112], [-2.085, 3.612, 2.112], [-4.17, 7.223, 2.112], [-6.256, -3.612, 4.666], [-8.341, 0.0, 4.666], [-4.17, 0.0, 4.666], [-6.256, 3.612, 4.666], [0.0, 0.0, 4.666], [-2.085, 3.612, 4.666], [-4.17, 7.223, 4.666], [-8.341, -4.816, 5.5], [-2.085, 6.019, 5.5], [-6.256, -1.204, 5.5], [-8.341, 2.408, 5.5], [-2.085, -1.204, 5.5], [-4.17, 2.408, 5.5], [-6.256, 6.019, 5.5], [-8.37, -4.832, 8.009], [-2.106, -1.18, 8.033], [-8.363, 2.394, 8.041], [-6.244, -1.298, 8.052], [-6.173, 6.039, 8.102], [-4.199, 2.433, 8.131], [-2.066, 6.028, 8.131], [-6.26, -3.718, 8.777], [-8.282, -0.009, 8.79], [-4.198, -0.008, 8.79], [-0.018, -0.003, 8.798], [-6.299, 3.642, 8.892], [-2.09, 3.614, 8.898], [-4.115, 7.266, 8.975], [-6.406, -4.219, 11.346], [-4.128, 5.073, 11.346], [-7.118, 3.485, 11.358], [-8.331, -7.021, 11.363], [-7.822, 0.039, 11.357], [-3.899, 8.421, 11.362], [-1.37, 3.152, 11.366], [-4.504, -0.144, 11.366], [-8.712, 4.615, 12.828], [-1.336, 1.338, 12.947], [-2.33, 9.343, 12.951], [-6.21, -0.84, 12.948], [-7.999, -3.509, 12.965], [-7.486, 1.814, 12.974], [-3.177, -1.259, 12.978], [-5.683, 4.332, 12.998], [-2.714, 4.078, 13.004], [-3.974, 6.788, 13.011], [-4.451, 1.459, 13.035], [-9.188, -0.639, 13.046], [-4.991, -3.744, 13.048], [-8.94, 2.846, 14.308], [-2.99, 0.532, 14.319], [-9.119, 1.101, 14.318], [-6.374, -2.692, 14.324], [-7.82, -1.698, 14.326], [-4.774, -1.967, 14.333], [-1.565, -0.488, 14.336], [-2.85, 2.295, 14.335], [-5.892, 2.568, 14.339], [-8.137, -5.208, 14.336], [-8.29, -6.966, 14.338], [-2.371, 7.562, 14.345], [-1.084, 4.795, 14.346], [-7.162, 5.346, 14.348], [-4.288, 3.306, 14.355], [-5.414, 7.844, 14.356], [-6.056, 0.816, 14.357], [-5.572, 6.085, 14.362], [-2.523, 5.81, 14.365], [-7.341, 3.591, 14.367], [-6.535, -4.474, 14.369], [-1.241, 3.033, 14.391], [-4.611, -0.209, 14.398], [-7.659, 0.07, 14.4], [-3.815, 8.584, 14.406], [-4.127, 5.066, 14.441], [-8.777, 4.602, 15.866], [-2.207, 9.336, 15.878], [-1.396, 1.275, 15.88], [-7.977, -3.451, 15.884], [-6.215, -0.948, 15.886], [-7.504, 1.835, 15.885], [-3.165, -1.227, 15.891], [-5.734, 4.327, 15.899], [-4.935, -3.724, 15.9], [-4.446, 1.548, 15.901], [-2.684, 4.05, 15.902], [-9.259, -0.672, 15.902], [-3.966, 6.829, 15.907], [-1.239, 3.032, 17.377], [-2.844, 2.291, 17.375], [-2.524, 5.811, 17.383], [-4.129, 5.07, 17.388], [-4.289, 3.309, 17.381], [-5.894, 2.569, 17.374], [-6.054, 0.812, 17.375], [-7.658, 0.072, 17.376], [-7.818, -1.69, 17.374], [-1.08, 4.794, 17.376], [-3.807, 8.592, 17.381], [-5.413, 7.85, 17.379], [-5.574, 6.09, 17.38], [-7.177, 5.35, 17.374], [-7.338, 3.589, 17.375], [-8.942, 2.849, 17.368], [-9.102, 1.09, 17.371], [-2.364, 7.573, 17.377], [-3.004, 0.533, 17.373], [-4.61, -0.207, 17.378], [-4.77, -1.967, 17.376], [-6.374, -2.707, 17.372], [-6.535, -4.467, 17.371], [-8.138, -5.208, 17.368], [-8.299, -6.968, 17.368], [-1.562, -0.485, 17.372], [-2.684, 4.051, 18.882], [-3.968, 6.832, 18.886], [-5.733, 4.33, 18.88], [-7.498, 1.831, 18.877], [-9.261, -0.67, 18.887], [-3.165, -1.224, 18.886], [-4.931, -3.725, 18.884], [-8.78, 4.608, 18.872], [-2.204, 9.333, 18.882], [-4.448, 1.552, 18.887], [-6.214, -0.947, 18.88], [-7.977, -3.449, 18.879], [-1.4, 1.274, 18.882], [-1.24, 3.033, 20.388], [-2.844, 2.293, 20.387], [-2.525, 5.811, 20.384], [-4.129, 5.071, 20.389], [-4.289, 3.312, 20.387], [-5.894, 2.573, 20.387], [-6.054, 0.814, 20.382], [-7.658, 0.073, 20.384], [-7.817, -1.688, 20.381], [-1.081, 4.793, 20.384], [-3.808, 8.592, 20.389], [-5.412, 7.852, 20.388], [-5.572, 6.091, 20.387], [-7.175, 5.351, 20.386], [-7.336, 3.59, 20.385], [-8.941, 2.849, 20.385], [-9.102, 1.09, 20.388], [-2.365, 7.572, 20.388], [-3.005, 0.535, 20.388], [-4.609, -0.204, 20.388], [-4.769, -1.964, 20.388], [-6.372, -2.706, 20.383], [-6.532, -4.466, 20.38], [-8.137, -5.208, 20.385], [-8.298, -6.967, 20.386], [-1.562, -0.484, 20.392]]}, "structure_relaxed_in_r2scan": {"lattice_angstrom": [[-2.085, 10.835, 0.0], [-8.341, -7.223, 0.0], [-1.562, -0.482, 38.296]], "species": ["V", "V", "V", "V", "V", "V", "V", "V", "V", "V", "V", "V", "V", "B", "B", "B", "B", "B", "B", "B", "B", "B", "B", "B", "B", "B", "B", "B", "B", "B", "B", "B", "B", "B", "B", "B", "B", "B", "B", "V", "V", "V", "V", "V", "V", "V", "V", "V", "V", "V", "V", "V", "S", "S", "S", "S", "S", "S", "S", "Cd", "Cd", "Cd", "Cd", "Cd", "Cd", "S", "S", "S", "S", "S", "S", "S", "Cd", "Cd", "Cd", "Cd", "Cd", "Cd", "Cd", "S", "S", "S", "S", "S", "S", "S", "Cd", "Cd", "Cd", "Cd", "Cd", "Cd", "Cd", "S", "S", "S", "S", "S", "S", "S", "Cd", "Cd", "Cd", "Cd", "Cd", "Cd", "Cd", "S", "S", "S", "S", "S", "S", "S", "Cd", "Cd", "Cd", "Cd", "Cd", "Cd", "Cd", "S", "S", "S", "S", "S", "S", "S", "Cd", "Cd", "Cd", "Cd", "Cd", "Cd", "Cd", "S", "S", "S", "S", "S", "S", "S", "Cd", "Cd", "Cd", "Cd", "Cd", "Cd", "Cd", "S", "S", "S", "S", "S", "S", "S", "S", "V", "V", "V", "V", "V", "V", "V", "V", "V", "V", "V", "V", "V", "B", "B", "B", "B", "B", "B", "B", "B", "B", "B", "B", "B", "B", "B", "B", "B", "B", "B", "B", "B", "B", "B", "B", "B", "B", "B", "V", "V", "V", "V", "V", "V", "V", "V", "V", "V", "V", "V", "V", "B", "B", "B", "B", "B", "B", "B", "B", "B", "B", "B", "B", "B", "B", "B", "B", "B", "B", "B", "B", "B", "B", "B", "B", "B", "B", "V", "V", "V", "V", "V", "V", "V", "V", "V", "V", "V", "V", "V", "B", "B", "B", "B", "B", "B", "B", "B", "B", "B", "B", "B", "B", "B", "B", "B", "B", "B", "B", "B", "B", "B", "B", "B", "B", "B"], "cartesian_positions_angstrom": [[-1.12, 4.525, -16.463], [-5.942, 2.31, -16.468], [-5.449, 7.6, -16.47], [-4.169, 4.812, -16.456], [-7.706, -0.184, -16.462], [-6.418, -2.973, -16.462], [-4.645, -0.463, -16.46], [-7.213, 5.088, -16.466], [-2.895, 2.039, -16.471], [-2.412, 7.306, -16.466], [-8.169, -5.473, -16.445], [-8.993, 2.584, -16.443], [-1.604, -0.736, -16.442], [-9.302, -0.943, -14.995], [-4.962, -3.978, -14.996], [-4.504, 1.298, -14.995], [-6.257, -1.207, -14.99], [-8.823, 4.346, -14.96], [-1.442, 1.015, -14.962], [-2.249, 9.072, -14.962], [-7.855, -1.967, -14.95], [-4.801, -2.213, -14.951], [-6.116, 0.557, -14.95], [-9.15, 0.823, -14.929], [-6.567, -4.729, -14.928], [-3.052, 0.283, -14.931], [-4.339, 3.061, -14.946], [-2.57, 5.544, -14.947], [-5.604, 5.833, -14.948], [-1.275, 2.771, -14.915], [-7.387, 3.325, -14.913], [-3.853, 8.34, -14.913], [-2.086, 10.832, -14.931], [-2.726, 3.786, -14.897], [-4.004, 6.574, -14.896], [-5.781, 4.074, -14.898], [-8.005, -3.722, -14.875], [-7.558, 1.565, -14.874], [-3.204, -1.468, -14.877], [-5.893, 2.278, -13.604], [-1.112, 4.586, -13.604], [-5.507, 7.569, -13.607], [-4.168, 4.811, -13.578], [-2.348, 7.319, -13.559], [-2.911, 1.979, -13.562], [-7.253, 5.135, -13.56], [-6.307, -2.92, -13.553], [-7.715, -0.307, -13.55], [-4.745, -0.394, -13.552], [-9.049, 2.626, -13.503], [-8.182, -5.539, -13.498], [-1.544, -0.709, -13.5], [-4.56, 1.395, -11.962], [-9.358, -1.04, -11.958], [-4.847, -3.981, -11.957], [-6.254, -1.208, -11.955], [-8.737, 4.342, -11.931], [-1.483, 1.093, -11.931], [-2.299, 9.0, -11.932], [-2.733, 3.823, -11.32], [-5.743, 4.061, -11.32], [-4.032, 6.548, -11.32], [-7.769, 1.287, -11.191], [-7.658, -3.768, -11.189], [-3.338, -1.146, -11.189], [-2.088, 10.835, -8.986], [-6.461, -3.62, -8.878], [-4.201, 7.196, -8.881], [-4.065, -0.174, -8.88], [-8.248, 0.18, -8.879], [-2.098, 3.649, -8.878], [-6.22, 3.601, -8.88], [-2.006, 6.104, -8.084], [-6.258, -1.204, -8.085], [-6.371, 6.048, -8.083], [-4.141, 2.294, -8.083], [-8.423, 2.565, -8.004], [-1.912, -1.214, -8.004], [-8.44, -4.962, -8.003], [-8.341, -4.816, -5.5], [-2.085, 6.019, -5.5], [-6.256, -1.204, -5.5], [-8.341, 2.408, -5.5], [-2.085, -1.204, -5.5], [-4.17, 2.408, -5.5], [-6.256, 6.019, -5.5], [-6.256, -3.612, -4.666], [-8.341, 0.0, -4.666], [-4.17, 0.0, -4.666], [-6.256, 3.612, -4.666], [0.0, 0.0, -4.666], [-2.085, 3.612, -4.666], [-4.17, 7.223, -4.666], [-6.256, -3.612, -2.112], [-8.341, 0.0, -2.112], [-4.17, 0.0, -2.112], [-6.256, 3.612, -2.112], [0.0, 0.0, -2.112], [-2.085, 3.612, -2.112], [-4.17, 7.223, -2.112], [-8.341, -4.816, -1.277], [-2.085, 6.019, -1.277], [-6.256, -1.204, -1.277], [-8.341, 2.408, -1.277], [-2.085, -1.204, -1.277], [-4.17, 2.408, -1.277], [-6.256, 6.019, -1.277], [-8.341, -4.816, 1.277], [-2.085, 6.019, 1.277], [-6.256, -1.204, 1.277], [-8.341, 2.408, 1.277], [-2.085, -1.204, 1.277], [-4.17, 2.408, 1.277], [-6.256, 6.019, 1.277], [-6.256, -3.612, 2.112], [-8.341, 0.0, 2.112], [-4.17, 0.0, 2.112], [-6.256, 3.612, 2.112], [0.0, 0.0, 2.112], [-2.085, 3.612, 2.112], [-4.17, 7.223, 2.112], [-6.256, -3.612, 4.666], [-8.341, 0.0, 4.666], [-4.17, 0.0, 4.666], [-6.256, 3.612, 4.666], [0.0, 0.0, 4.666], [-2.085, 3.612, 4.666], [-4.17, 7.223, 4.666], [-8.341, -4.816, 5.5], [-2.085, 6.019, 5.5], [-6.256, -1.204, 5.5], [-8.341, 2.408, 5.5], [-2.085, -1.204, 5.5], [-4.17, 2.408, 5.5], [-6.256, 6.019, 5.5], [-8.367, -4.829, 8.005], [-2.11, -1.198, 8.027], [-8.359, 2.392, 8.033], [-6.248, -1.292, 8.041], [-6.175, 6.033, 8.088], [-4.202, 2.431, 8.114], [-2.073, 6.025, 8.113], [-6.255, -3.707, 8.815], [-8.291, -0.011, 8.828], [-4.194, -0.011, 8.818], [-0.023, -0.007, 8.815], [-6.297, 3.639, 8.93], [-2.092, 3.614, 8.931], [-4.124, 7.244, 9.031], [-6.391, -4.235, 11.348], [-4.124, 5.088, 11.403], [-7.124, 3.497, 11.381], [-8.338, -7.034, 11.368], [-7.803, 0.043, 11.368], [-3.91, 8.426, 11.393], [-1.362, 3.168, 11.384], [-4.516, -0.16, 11.376], [-8.729, 4.607, 12.834], [-1.332, 1.341, 12.957], [-2.32, 9.341, 12.967], [-6.212, -0.843, 12.952], [-7.98, -3.501, 12.979], [-7.495, 1.819, 12.991], [-3.193, -1.252, 12.993], [-5.689, 4.34, 13.022], [-2.711, 4.063, 13.019], [-3.972, 6.801, 13.036], [-4.453, 1.464, 13.047], [-9.195, -0.63, 13.057], [-4.989, -3.737, 13.066], [-8.94, 2.846, 14.316], [-2.989, 0.533, 14.324], [-9.121, 1.101, 14.329], [-6.373, -2.689, 14.332], [-7.823, -1.697, 14.326], [-4.772, -1.965, 14.34], [-1.566, -0.485, 14.333], [-2.85, 2.294, 14.34], [-5.899, 2.574, 14.35], [-8.133, -5.206, 14.332], [-8.289, -6.963, 14.365], [-2.374, 7.563, 14.359], [-1.087, 4.794, 14.35], [-7.165, 5.35, 14.352], [-4.292, 3.307, 14.355], [-5.411, 7.847, 14.367], [-6.058, 0.818, 14.359], [-5.569, 6.088, 14.37], [-2.525, 5.807, 14.365], [-7.348, 3.596, 14.384], [-6.533, -4.477, 14.386], [-1.236, 3.031, 14.411], [-4.614, -0.204, 14.418], [-7.658, 0.069, 14.417], [-3.813, 8.592, 14.425], [-4.128, 5.067, 14.459], [-8.781, 4.611, 15.858], [-2.19, 9.329, 15.882], [-1.407, 1.27, 15.875], [-7.974, -3.444, 15.878], [-6.214, -0.956, 15.884], [-7.508, 1.83, 15.883], [-3.166, -1.216, 15.892], [-5.743, 4.33, 15.905], [-4.924, -3.726, 15.898], [-4.45, 1.562, 15.89], [-2.683, 4.042, 15.908], [-9.274, -0.676, 15.899], [-3.966, 6.83, 15.912], [-1.238, 3.03, 17.369], [-2.846, 2.291, 17.368], [-2.525, 5.81, 17.372], [-4.13, 5.069, 17.379], [-4.291, 3.31, 17.369], [-5.895, 2.567, 17.366], [-6.055, 0.812, 17.36], [-7.659, 0.068, 17.373], [-7.82, -1.689, 17.363], [-1.082, 4.793, 17.369], [-3.804, 8.591, 17.374], [-5.412, 7.85, 17.371], [-5.574, 6.092, 17.373], [-7.176, 5.352, 17.367], [-7.338, 3.592, 17.368], [-8.944, 2.846, 17.361], [-9.103, 1.088, 17.365], [-2.364, 7.569, 17.37], [-3.004, 0.534, 17.363], [-4.612, -0.204, 17.378], [-4.768, -1.966, 17.369], [-6.373, -2.709, 17.368], [-6.534, -4.466, 17.367], [-8.139, -5.208, 17.357], [-8.3, -6.966, 17.362], [-1.561, -0.488, 17.366], [-2.68, 4.041, 18.869], [-3.969, 6.834, 18.873], [-5.74, 4.326, 18.87], [-7.504, 1.829, 18.862], [-9.265, -0.666, 18.868], [-3.167, -1.225, 18.87], [-4.926, -3.718, 18.864], [-8.781, 4.611, 18.853], [-2.197, 9.327, 18.869], [-4.448, 1.558, 18.863], [-6.211, -0.954, 18.864], [-7.978, -3.45, 18.862], [-1.406, 1.272, 18.864], [-1.24, 3.032, 20.37], [-2.846, 2.29, 20.362], [-2.528, 5.808, 20.358], [-4.13, 5.067, 20.357], [-4.291, 3.312, 20.367], [-5.898, 2.571, 20.356], [-6.056, 0.815, 20.354], [-7.656, 0.07, 20.358], [-7.819, -1.69, 20.36], [-1.085, 4.792, 20.356], [-3.807, 8.594, 20.362], [-5.412, 7.85, 20.363], [-5.572, 6.089, 20.365], [-7.173, 5.351, 20.358], [-7.337, 3.592, 20.362], [-8.942, 2.848, 20.359], [-9.102, 1.089, 20.373], [-2.369, 7.57, 20.364], [-3.003, 0.532, 20.364], [-4.609, -0.204, 20.361], [-4.768, -1.964, 20.371], [-6.374, -2.71, 20.358], [-6.53, -4.467, 20.356], [-8.135, -5.213, 20.358], [-8.301, -6.97, 20.357], [-1.562, -0.486, 20.364]]}}], "notes_on_the_results": {"notes": ["in cell 1 the two interfaces together are rich in the semiconductor's anions, as the search could choose among a face's endings and add atoms; a real contact with fewer to draw on could have another barrier", "at electron barriers under 0.18 eV the Fermi level is inside r²SCAN's own conduction band, whose electrons may hold the barrier up", "the search could add or remove atoms at the chemical potentials given, as if from a reservoir, and the interface energy includes what that gained; had the two crystals been their only source, with pure elements left over, the same cells would give 2.23 J/m², or less if those elements reacted in turn", "the calculated gap is 0.2 to 0.4 eV narrower than the measured one"]}, "run_times": ["structure search with the learned potential PET-MAD, 5 runs (151 to 274 atoms): 637 to 1,695 s each on 16 vCPUs (AMD EPYC).", "r²SCAN relaxation in our DFT code (274 atoms): 467 s on 16 vCPUs (Intel Xeon).", "r²SCAN single point in our DFT code (274 atoms): 2,266 s on 60 vCPUs (Intel Xeon)."]}